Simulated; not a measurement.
{"formula": "V6O13", "space_group": "C2/m", "property": "the elastic constants, and the bulk, shear and Young's moduli", "method": {"name": "small strains, starting from the crystal as relaxed in vdW-DF2", "program": "VASP 6.6.1", "run_in": "vdW-DF2", "as_run": ["VASP strained the relaxed crystal, in vdW-DF2."], "in_general": "The cell is strained slightly along each independent direction, its atoms are relaxed, and the elastic constants are read from the stresses, in the ground state's own method and magnetic order. The moduli are Hill's means for a dense polycrystal at 0 K. They say how a perfect crystal gives at first, and nothing of when it yields or breaks. Our DFT code, VASP or ABINIT gives the forces and stresses, and our own scripts fit the constants to them. Outside our DFT code they also relax the atoms, and they correct VASP's stress for its cutoff.", "caveats": ["The ground state's runs didn't search the filling of the open d or f shell, so a state of lower energy, perhaps with a gap, may have been missed."]}, "notes": ["VASP strained the relaxed crystal, in vdW-DF2."], "caution": "Some of these results are doubtful; see the notes after them.", "values": {"bulk_modulus_in_GPa": null, "shear_modulus_in_GPa": null, "Young's_modulus_in_GPa": null}, "structure": {"cell": {"a": 12.16, "b": 3.715, "c": 10.477, "beta": 100.77}, "sites": [["V", "4i", 0.0874, 0, 0.6419], ["V", "4i", 0.1458, 0, -0.0017], ["V", "4i", 0.2076, 0, 0.359], ["O", "2a", 0, 0, 0], ["O", "4i", 0.063, 0, 0.4055], ["O", "4i", 0.112, 0, 0.8056], ["O", "4i", 0.1746, 0, 0.1972], ["O", "4i", 0.2529, 0, 0.5975], ["O", "4i", 0.3197, 0, 0.9989], ["O", "4i", 0.3782, 0, 0.3828]], "relaxed_in": "vdW-DF2", "starting_structure": "a measured one from the Crystallography Open Database"}, "notes_on_the_results": {"notes": ["Stiffness: no reliable result. The energy jumps in a strained cell, as it does where the electrons end in another state, so the stresses give no reliable elastic constants.", "A linear fit to the stresses all the same gives, in GPa, C₁₁ = 262, C₁₂ = 144, C₁₃ = 86.4, C₂₂ = 299, C₂₃ = 124, C₃₃ = 170, C₄₄ = 55.6, C₅₅ = 57.3, C₆₆ = 50.1, C₁₅ = 3.3, C₂₅ = −0.7, C₃₅ = 5.7, C₄₆ = −1.6 (atoms relaxed under strains of about 2%, x along a and y in the plane of a and b). Hill's mean of those gives a bulk modulus of 151 GPa and a shear modulus of 56.5 GPa. These numbers may be far off, and don't count as results."]}, "run_times": {"this_calculation": ["The learned potential PET-OMat, finite-difference Hessian to precondition DFT's relaxation, 10 runs (19 atoms): 11 to 15 s each on 4 vCPUs (AMD EPYC), summing to 2.4 min.", "VASP, vdW-DF2 relaxation in a fixed cell for the elastic constants, 10 runs (19 atoms, 980 k-points, spin-polarised): from 2.4 h (5 steps) to 10 h (7 steps) on 32 vCPUs, summing to 51 h.", "VASP, vdW-DF2 single point for the elastic constants (19 atoms, 980 k-points, spin-polarised): 39 min on 32 vCPUs (AMD EPYC).", "Together these used 1649 vCPU-hours."]}}